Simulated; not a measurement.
{"formula": "La5CoAl2", "space_group": "Pbam", "property": "electric field gradients and quadrupole couplings", "method": {"name": "r²SCAN", "program": "dft", "known_error": "In our tests on 74 crystals, 83 quadrupole couplings of various elements lay typically 10% from the measured ones, and within 25% four times in five, though small ones can be far off."}, "notes": ["The gradients are for atoms at rest. Vzz is the tensor's principal value of largest size. A coupling is the size of eQVzz/h, for the isotope's tabulated quadrupole moment Q (Stone, IAEA, INDC(NDS)-0833, 2021). A site's number counts its element's sites in the structure's order.", "At La1, La2, La3 and Co, a coarser mesh of k-points may change the gradient by up to a quarter, or by 0.04 × 10²¹ V/m² where it is small.", "The remaining notes are on the crystal's structure and ground state.", "r²SCAN puts the magnetic metals Cr, Fe and Co too low in energy beside many of their compounds, so one that has been made can seem unstable, most of all where that element is among its competing phases."], "values": {"sites": {"La1": {"Vzz_1e21_V_per_m2": 18.8, "asymmetry": 0.27, "isotope": "139La", "quadrupole_coupling_size_MHz": 93.5, "highest_NQR_line_MHz": 19.9}, "La2": {"Vzz_1e21_V_per_m2": 17.8, "asymmetry": 0.07, "isotope": "139La", "quadrupole_coupling_size_MHz": 88.5, "highest_NQR_line_MHz": 19.0}, "La3": {"Vzz_1e21_V_per_m2": 5.52, "asymmetry": 0.32, "isotope": "139La", "quadrupole_coupling_size_MHz": 27.5, "highest_NQR_line_MHz": 5.83}, "Co": {"Vzz_1e21_V_per_m2": 13.5, "asymmetry": 0.03, "isotope": "59Co", "quadrupole_coupling_size_MHz": 137, "highest_NQR_line_MHz": 29.4}, "Al": {"Vzz_1e21_V_per_m2": -0.75, "asymmetry": 0.29, "Vzz_axis": "along c", "isotope": "27Al", "quadrupole_coupling_size_MHz": 2.67, "highest_NQR_line_MHz": 0.787}}}, "structure": {"cell": {"a": 8.118, "b": 12.046, "c": 4.896}, "sites": [["La", "2a", 0, 0, 0], ["La", "4g", 0.1276, 0.307, 0], ["La", "4h", 0.185, 0.573, 0.5], ["Co", "2c", 0, 0.5, 0], ["Al", "4h", 0.0793, 0.8369, 0.5]], "relaxed_in": "r²SCAN", "starting_structure": "a calculated one from the Alexandria database"}, "ground_state": {"method": "r²SCAN", "program": "dft", "energy_above_hull_meV_per_atom": 73, "magnetic_order": "none"}, "notes_on_the_results": {"notes": ["By Löwdin's projections, Al's p orbital along the axis of Vzz holds 0.81 electrons, and the two across it 0.76 each on average. These counts move charge from anions to cations, so they compare only between sites with like neighbours, and to about 0.03 electron. In our tests an imbalance of under 0.2 electron followed the gradient poorly."]}, "run_times": {"this_property": ["r²SCAN single point with electric field gradients, 2 runs (16 atoms): 20 s (192 k-points) and 33 s (384 k-points) on 16 vCPUs (AMD EPYC).", "r²SCAN single point (16 atoms, 192 k-points): 18 s on 16 vCPUs (AMD EPYC).", "Together these used 19 vCPU-minutes."]}}